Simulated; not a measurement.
{"formula": "Cu3FeSe4", "space_group": "Pmn2_1", "property": "magnetic moments under pressure", "method": {"name": "r²SCAN, from cells of slightly less and more volume with the shape and atoms relaxed, at 0 K", "program": "dft", "known_error": "In our tests of r²SCAN on three strongly magnetic metals, the net moment's fall with pressure was within 12% of the measured one in two of them, but three times too small in YFe₂, and in 29 crystals whose d ln m/d ln V was 1 or more, another meta-GGA found no magnetic order in half, and typically differed by a factor of two in the rest."}, "notes": ["The remaining notes are on the crystal's structure and ground state.", "Without a U, r²SCAN can turn an insulating sulfide or selenide with moments into a metal, as r²SCAN did GaV₄S₈ in our tests, though most such metals had no gap in HSE06 either.", "r²SCAN can give a metal moments that are too large, or that the real one lacks, and can choose the wrong order."], "caution": "The crystal's structure or ground state is in some doubt; see the notes after the results.", "values": {"log_moment_slope_with_log_volume": 0.69, "hydrostatic_bulk_modulus_GPa": 70.4}, "structure": {"cell": {"a": 7.658, "b": 6.625, "c": 6.509}, "sites": [["Cu", "2a", 0, 0.1627, 0], ["Cu", "4b", 0.2498, 0.3309, 0.499], ["Fe", "2a", 0, 0.8301, 0.505], ["Se", "2a", 0, 0.1627, 0.6352], ["Se", "2a", 0, 0.8309, 0.1422], ["Se", "4b", 0.2511, 0.6653, 0.6347]], "relaxed_in": "r²SCAN", "starting_structure": "a calculated one from the Alexandria database"}, "ground_state": {"method": "r²SCAN", "program": "dft", "energy_above_hull_meV_per_atom": 31, "magnetic_order": "ferromagnetic"}, "notes_on_the_results": {"notes": ["With 2% less and more volume (steps of 0.02 in ln V), and the shape and atoms relaxed, in the same magnetic order, the pressure changes by +1.47 and −1.35 GPa, which is a bulk modulus of 70.4 GPa. Each 1% of volume changes a by 0.39%, b by 0.40% and c by 0.21%.", "The integral of the spin density's size, which is 0.55 μB per atom, changes by −1.41% when squeezed and by +1.37% when stretched, so d ln m/d ln V is 0.69. The net moment changes by 0.000 and −0.001 μB per formula unit.", "The remaining notes are on the crystal's structure and ground state.", "Another structure of this formula, one from Alexandria in space group P-43m, lies 27 meV per atom below the crystal."]}, "run_times": {"this_property": ["r²SCAN relaxation in a fixed cell, 6 runs (16 atoms, 256 k-points, spin-polarised): from 77 s to 2.3 min (both of those: 3 steps) on 16 vCPUs (Intel Xeon), summing to 10 min."]}}